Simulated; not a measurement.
{"formula": "PaZrMoO6", "space_group": "P-31c", "property": "Bader charges", "method": {"name": "r²SCAN+U (U = 2.7 eV on Mo), with Bader's analysis of the density", "program": "our DFT code", "known_error": "In our tests on over 100 crystals, our DFT code's and VASP's mean charges of an element differed by 0.01 e in the median, and by about 0.3 e at most, in perchlorates, where our DFT code's match a calculation with all the electrons."}, "notes": ["A Bader charge is not an oxidation state: in a salt it's usually smaller, and in an alloy it also counts how the atoms share the space.", "Our own script averages the atoms' charges, and gives any maximum of the density on a bond between two like atoms of a non-metal or metalloid to those atoms.", "The values leave out spin–orbit coupling.", "The remaining notes are on the crystal's structure and ground state.", "Few compounds of Pa have been made, so a missing competing phase is likelier than usual.", "In r²SCAN+U, our DFT code puts Mo₂O₃, of which our lists have no measured sample, 0.2 eV per Mo below a mixture of Mo and MoO₂, with the metal at its fitted energy. VASP, whose U acts on other orbitals, puts it 0.1 eV above. So the energy of a reaction in which trivalent Mo changes its valence is unsure by a few tenths of an eV per Mo, which can bear on the energy above the hull.", "The gap in r²SCAN+U may be too narrow, but a U on Mo or W can also open a gap in a crystal that is really a metal.", "r²SCAN+U can choose the wrong magnetic order, or give one to a crystal that really has none."], "structure": {"cell": {"a": 5.62, "c": 8.694}, "sites": [["Pa", "2c", "1/3", "2/3", 0.25], ["Zr", "2d", "2/3", "1/3", 0.25], ["Mo", "2b", 0, 0, 0], ["O", "12i", 0.0107, 0.3401, 0.629]], "relaxed_in": "r²SCAN+U (U = 2.7 eV on Mo)", "starting_structure": "a calculated one from the Alexandria database"}, "values": {"mean_charges_e": {"Pa": 2.93, "Zr": 2.63, "Mo": 2.05, "O": -1.27}, "mean_basin_volumes_Å3": {"Pa": 15.8, "Zr": 10.2, "Mo": 13.5, "O": 13.2}}, "ground_state": {"method": "r²SCAN+U", "program": "our DFT code", "energy_above_hull_meV_per_atom": 173, "magnetic_order": "antiferromagnetic"}, "run_times": {"this_property": ["Our DFT code, r²SCAN+U single point with Bader charges (18 atoms, 245 k-points, spin-polarised): 35 s on 16 vCPUs (Intel Xeon)."]}}